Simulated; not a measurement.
{"material": "amorphous SiO₂/largely crystalline HfO₂ with an oxide layer of 50% Ag and 50% Ge", "family": "dipole layers between amorphous silica and largely crystalline hafnia", "design": {"dopant": "Ag", "codopant": "Ge", "share": 50}, "added_cations_1e14_per_cm2": {"Ag": 3.63, "Ge": 3.63}, "method": "Learned potentials made this structure. NEP89 quenched the two films, and PET-MAD relaxed them, and then, with every mass set to 25 u, melted the middle of the stack at 5000 K, held it at 3200 K for 4.5 ps, cooled it to 1400 K in 9 ps and then to 100 K, and relaxed it. r²SCAN at 500 eV (PAW, Γ point, dipole correction) then relaxed it for up to 12 steps, towards 0.12 eV/Å. Atoms tagged 0 stayed where the potentials put them, and those tagged 2 moved as one body. The undoped stacks' and crystalline oxides' values were calculated beforehand in the DFT code, with the same PAW files. A threshold shift is the vacuum step of a blank, which is the same stack with a layer of HfO₂, less this stack's.", "check_against_measurements": "This method missed its check: for six elements, differences between mean shifts were 0.32 V off, where 0.25 was allowed and predicting no change gives 0.44. That supports a large change's direction, and not its size. The other quantities are unchecked. No measured shift was compared for Ag. No measured shift was compared for Ge.", "limits": "There is no silicon channel, gate metal or fixed charge, and the layer was put at the interface by hand. The potentials have no explicit long-range electrostatics. PET-MAD's energies favour large dipoles more than r²SCAN's do, so it probably exaggerates differences between layers. The slab's free faces can set its gap. The melt's height is fixed by an assumed volume for each oxide, which the added thickness mostly repeats.", "note": "This is one small glass. Its step scatters from glass to glass by 0.6 to 1.2 V, depending on the layer, so only the mean of many is a prediction. A state's shares are as the DFT code divides it among the atoms, and another division would give other shares.", "zero_of_the_shifts": "The blank only adds HfO₂ to HfO₂, which should shift nothing, yet its vacuum step lies 0.26 ± 0.05 V from that of the stack with no layer, for an unknown cause. So the zero of these shifts is unsure by about that much, and those from the blank were mostly more negative than the measured ones.", "threshold_shift_of_all_cells_V": {"mean": -0.768, "standard_error": 0.079, "cells": 123, "mean_from_the_stack_with_no_layer": -0.512}, "r2SCAN": {"vacuum_step_hafnia_less_silica_eV": 1.195, "slab_gap_eV": 2.319, "highest_filled_state_shares": {"O": 0.83, "Si": 0.0, "Hf": 0.04, "Ag": 0.12, "Ge": 0.0}, "lowest_empty_state_shares": {"O": 0.55, "Si": 0.14, "Hf": 0.0, "Ag": 0.29, "Ge": 0.02}, "threshold_shift_V": -2.202, "largest_force_left_eV_per_angstrom": 0.863, "dopants": {"Ag": {"effective_coordination_number": 2.46, "oxygen_bond_angstrom": 2.199, "share_of_its_oxygens_on_Si": 0.57, "share_of_its_oxygens_on_Hf": 0.43}, "Ge": {"effective_coordination_number": 3.96, "oxygen_bond_angstrom": 1.761, "share_of_its_oxygens_on_Si": 0.31, "share_of_its_oxygens_on_Hf": 0.46}}, "Si_O_Si_bridges": 44, "oxygens_on_one_Si": 8, "O_O_bonds": 0}, "structure_from_the_learned_potentials": {"cell_angstrom": [10.5, 10.5, 29.0], "elements": "O Si O Si O O O O O O Si O Si O O O O Si O Si O O O Si O O Si O O O O Si Si Si O O Si O Si O O O O O O O Si Si Si O Si O Si Si O Si O O O O Si O Si Si O O O O O O Si O O Hf O O Hf Hf Hf Hf O Hf O O Hf O Hf Hf Hf Hf O Hf O O O Hf O O Hf Hf O O O O O O O O O O O Hf Hf O O O O O Hf O Hf Hf O Hf Hf O O O Hf O O O O O O O Hf O O O O O O O O Ag O O O O O O O Ag O Ge Ge Ge O Ge Ag Ag", "tags": "011100111010010010100100011001100000111000110001110100000111101111111011211212222112122221111221122112222122121211212221211211122221121111121211111111111111111111", "positions_angstrom": [[3.092, 1.121, 7.676], [8.52, 9.24, 10.609], [5.464, 5.946, 9.509], [6.078, 8.457, 12.027], [2.183, 6.984, 5.885], [3.866, 6.94, 7.925], [1.773, 2.201, 9.677], [9.647, 8.196, 10.047], [3.287, 0.949, 11.573], [9.058, 6.115, 8.594], [3.194, 9.892, 11.064], [5.565, 9.463, 7.518], [1.804, 0.98, 8.641], [0.297, 6.059, 10.791], [3.583, 2.873, 5.862], [0.832, 9.074, 6.523], [6.646, 2.013, 10.035], [8.568, 6.41, 7.084], [2.403, 10.155, 9.587], [7.041, 9.083, 8.079], [3.903, 4.361, 8.159], [0.44, 7.378, 13.268], [1.005, 6.893, 8.196], [4.42, 4.039, 6.645], [9.868, 6.897, 6.194], [6.43, 6.9, 11.646], [6.422, 9.2, 14.977], [9.535, 0.22, 5.515], [8.294, 2.97, 8.144], [10.344, 9.905, 13.597], [4.723, 9.164, 11.263], [8.001, 0.454, 6.048], [0.483, 0.132, 6.25], [3.167, 1.306, 6.071], [6.786, 10.088, 5.31], [8.024, 4.979, 6.461], [3.269, 4.904, 11.68], [7.321, 4.505, 10.496], [9.614, 1.472, 11.592], [7.524, 7.674, 7.325], [7.779, 2.079, 5.869], [0.487, 0.898, 7.697], [7.205, 9.053, 9.639], [10.416, 5.002, 13.364], [7.997, 10.326, 7.577], [5.934, 3.531, 6.851], [3.774, 6.914, 6.281], [7.828, 3.07, 9.78], [2.101, 2.049, 11.283], [2.161, 9.082, 12.007], [7.532, 3.424, 6.793], [4.895, 4.842, 11.831], [3.947, 5.738, 9.032], [5.308, 9.598, 5.92], [4.627, 8.132, 5.569], [0.841, 7.464, 6.672], [4.285, 0.281, 5.503], [5.114, 10.014, 15.496], [5.821, 8.403, 13.638], [9.329, 0.127, 10.706], [9.13, 0.305, 14.225], [4.343, 5.45, 5.817], [10.3, 6.81, 9.425], [6.105, 5.495, 10.906], [9.15, 2.708, 10.662], [2.337, 5.833, 12.588], [2.704, 3.415, 11.811], [2.936, 5.573, 10.225], [7.733, 10.043, 14.545], [1.712, 0.873, 5.438], [0.708, 6.005, 12.395], [8.834, 1.385, 13.013], [3.712, 3.137, 21.683], [0.179, 5.763, 15.302], [3.05, 1.102, 15.2], [8.912, 8.384, 23.638], [9.666, 0.627, 17.507], [10.209, 3.133, 23.266], [2.298, 8.385, 22.165], [4.961, 3.133, 23.268], [6.433, 10.133, 21.876], [6.399, 1.327, 18.428], [2.459, 1.357, 19.942], [8.961, 6.632, 21.68], [6.913, 8.495, 18.21], [8.912, 1.386, 23.638], [10.209, 6.632, 23.266], [10.21, 10.132, 23.267], [7.546, 1.383, 22.162], [1.098, 5.035, 18.428], [2.884, 8.404, 19.924], [8.754, 3.192, 19.578], [2.108, 5.571, 15.485], [8.961, 10.132, 21.681], [3.663, 8.386, 23.641], [3.634, 3.128, 19.51], [5.476, 9.876, 18.725], [3.663, 4.89, 23.642], [2.297, 4.886, 22.166], [3.896, 6.468, 19.538], [7.631, 5.012, 16.01], [0.853, 4.883, 23.688], [3.663, 1.386, 23.64], [8.912, 4.885, 23.639], [1.184, 6.635, 21.877], [7.981, 6.673, 17.949], [8.963, 3.133, 21.68], [6.106, 8.382, 23.686], [7.688, 1.514, 20.037], [6.434, 3.133, 21.877], [7.294, 3.199, 18.098], [4.96, 10.132, 23.267], [1.346, 8.166, 17.588], [7.899, 8.266, 19.981], [6.105, 1.383, 23.689], [7.662, 4.986, 19.973], [1.183, 3.133, 21.879], [1.184, 10.135, 21.878], [7.547, 4.883, 22.162], [7.806, 10.441, 17.716], [2.296, 1.384, 22.166], [9.022, 6.554, 19.638], [2.987, 9.611, 17.437], [7.546, 8.384, 22.163], [3.656, 10.259, 19.535], [2.482, 4.839, 20.074], [4.916, 1.592, 19.72], [3.712, 10.134, 21.682], [4.96, 6.632, 23.266], [6.433, 6.633, 21.876], [3.712, 6.636, 21.682], [10.176, 4.71, 19.752], [10.43, 4.702, 16.879], [0.854, 8.384, 23.69], [9.683, 0.978, 15.568], [10.087, 2.232, 18.477], [6.584, 5.157, 17.778], [2.62, 6.499, 17.982], [2.687, 3.763, 17.676], [0.854, 1.382, 23.69], [3.813, 3.603, 14.918], [6.105, 4.882, 23.688], [4.94, 4.627, 19.226], [0.31, 9.73, 18.124], [5.534, 7.106, 18.692], [6.427, 6.179, 14.627], [5.853, 1.803, 14.18], [0.323, 6.975, 18.847], [6.792, 8.206, 16.161], [0.244, 7.574, 16.091], [7.586, 9.132, 11.948], [2.362, 8.892, 14.866], [0.699, 1.619, 11.937], [5.015, 1.411, 8.858], [4.919, 5.394, 16.602], [1.25, 8.905, 13.503], [3.391, 10.013, 15.778], [4.558, 2.073, 15.312], [5.067, 1.961, 16.99], [3.394, 4.665, 16.247], [6.031, 1.959, 12.102], [7.095, 3.398, 14.884]]}, "structure_after_r2SCAN": {"cell_angstrom": [10.5, 10.5, 29.0], "elements": "O Si O Si O O O O O O Si O Si O O O O Si O Si O O O Si O O Si O O O O Si Si Si O O Si O Si O O O O O O O Si Si Si O Si O Si Si O Si O O O O Si O Si Si O O O O O O Si O O Hf O O Hf Hf Hf Hf O Hf O O Hf O Hf Hf Hf Hf O Hf O O O Hf O O Hf Hf O O O O O O O O O O O Hf Hf O O O O O Hf O Hf Hf O Hf Hf O O O Hf O O O O O O O Hf O O O O O O O O Ag O O O O O O O Ag O Ge Ge Ge O Ge Ag Ag", "tags": "011100111010010010100100011001100000111000110001110100000111101111111011211212222112122221111221122112222122121211212221211211122221121111121211111111111111111111", "positions_angstrom": [[3.092, 1.121, 7.676], [8.578, 9.25, 10.591], [5.475, 5.892, 9.481], [6.064, 8.546, 11.857], [2.183, 6.984, 5.885], [3.866, 6.94, 7.925], [1.787, 2.25, 9.613], [9.688, 8.204, 10.01], [3.35, 1.044, 11.424], [9.058, 6.115, 8.594], [3.195, 9.959, 11.013], [5.565, 9.463, 7.518], [1.804, 0.98, 8.641], [0.273, 5.96, 10.725], [3.583, 2.873, 5.862], [0.832, 9.074, 6.523], [6.694, 1.989, 10.007], [8.568, 6.41, 7.084], [2.344, 10.164, 9.56], [7.041, 9.083, 8.079], [3.903, 4.361, 8.159], [0.258, 7.599, 12.788], [1.005, 6.893, 8.196], [4.42, 4.039, 6.645], [9.868, 6.897, 6.194], [6.418, 6.972, 11.558], [6.253, 9.439, 14.737], [9.535, 0.22, 5.515], [8.294, 2.97, 8.144], [10.172, 10.047, 13.486], [4.716, 9.225, 11.037], [8.001, 0.454, 6.048], [0.483, 0.132, 6.25], [3.167, 1.306, 6.071], [6.786, 10.088, 5.31], [8.024, 4.979, 6.461], [3.222, 4.99, 11.725], [7.293, 4.496, 10.529], [9.646, 1.522, 11.49], [7.524, 7.674, 7.325], [7.779, 2.079, 5.869], [0.487, 0.898, 7.697], [7.245, 9.046, 9.626], [10.226, 5.143, 13.318], [7.997, 10.326, 7.577], [5.934, 3.531, 6.851], [3.774, 6.914, 6.281], [7.841, 3.094, 9.776], [2.118, 2.115, 11.219], [2.216, 9.26, 12.065], [7.532, 3.424, 6.793], [4.858, 4.952, 11.872], [3.947, 5.738, 9.032], [5.308, 9.598, 5.92], [4.627, 8.132, 5.569], [0.841, 7.464, 6.672], [4.285, 0.281, 5.503], [4.944, 10.282, 15.19], [5.659, 8.633, 13.415], [9.354, 0.16, 10.622], [8.992, 0.502, 14.094], [4.343, 5.45, 5.817], [10.308, 6.792, 9.421], [6.088, 5.521, 10.915], [9.22, 2.762, 10.551], [2.233, 5.882, 12.612], [2.681, 3.488, 11.753], [2.952, 5.656, 10.244], [7.534, 10.343, 14.344], [1.712, 0.873, 5.438], [0.604, 6.07, 12.369], [8.777, 1.55, 12.845], [3.607, 3.467, 21.318], [-0.696, 5.793, 15.264], [2.867, 1.36, 14.927], [8.808, 8.714, 23.272], [9.583, 0.792, 17.323], [10.104, 3.462, 22.9], [2.193, 8.715, 21.8], [4.856, 3.463, 22.902], [6.328, 10.463, 21.51], [6.291, 1.645, 18.105], [2.366, 1.686, 19.556], [8.857, 6.962, 21.314], [6.785, 8.786, 17.898], [8.807, 1.716, 23.272], [10.104, 6.962, 22.9], [10.106, 10.462, 22.901], [7.441, 1.713, 21.797], [1.007, 5.323, 18.066], [2.847, 8.707, 19.652], [8.737, 3.534, 19.17], [1.567, 5.894, 15.636], [8.856, 10.462, 21.315], [3.558, 8.716, 23.276], [3.556, 3.413, 19.171], [5.362, 10.181, 18.385], [3.558, 5.219, 23.276], [2.192, 5.216, 21.801], [3.755, 6.837, 19.229], [7.878, 5.478, 15.417], [0.748, 5.213, 23.322], [3.558, 1.716, 23.275], [8.808, 5.214, 23.273], [1.079, 6.965, 21.511], [7.85, 6.922, 17.593], [8.858, 3.463, 21.314], [6.001, 8.712, 23.32], [7.585, 1.9, 19.643], [6.33, 3.462, 21.512], [7.215, 3.534, 17.641], [4.856, 10.462, 22.901], [1.153, 8.278, 16.848], [7.824, 8.567, 19.61], [6.0, 1.712, 23.323], [7.565, 5.301, 19.57], [1.079, 3.463, 21.513], [1.079, 10.465, 21.512], [7.442, 5.213, 21.797], [7.673, 10.712, 17.408], [2.191, 1.714, 21.801], [8.945, 6.85, 19.264], [2.862, 9.856, 17.171], [7.441, 8.713, 21.797], [3.533, 10.556, 19.183], [2.411, 5.175, 19.705], [4.841, 1.89, 19.413], [3.607, 10.464, 21.317], [4.855, 6.962, 22.9], [6.328, 6.962, 21.51], [3.608, 6.966, 21.316], [10.135, 5.053, 19.49], [10.042, 4.699, 16.87], [0.75, 8.713, 23.324], [9.547, 1.23, 15.396], [10.077, 2.347, 18.327], [6.391, 5.468, 17.584], [2.574, 6.865, 17.657], [2.572, 4.037, 17.39], [0.75, 1.712, 23.324], [3.405, 3.954, 14.64], [6.0, 5.212, 23.322], [4.882, 4.926, 18.874], [0.277, 9.842, 17.636], [5.441, 7.362, 18.361], [6.003, 6.347, 14.408], [5.626, 2.273, 14.07], [0.168, 7.219, 18.253], [6.606, 8.413, 15.879], [-0.287, 7.743, 15.584], [7.599, 9.175, 11.896], [2.073, 9.079, 14.825], [0.73, 1.622, 11.859], [4.966, 1.5, 8.922], [4.783, 5.597, 16.245], [1.048, 9.009, 13.378], [3.241, 10.296, 15.545], [4.255, 2.485, 15.112], [4.787, 2.322, 16.775], [3.088, 5.071, 15.98], [6.002, 2.03, 12.046], [7.045, 3.746, 14.62]]}, "run_times": ["melt and quench of 2 cells with the learned potential PET-MAD, 64 runs (162 atoms): 2,078 to 6,622 s each on 4 vCPUs (AMD EPYC, Intel Xeon).", "r²SCAN relaxation, 127 runs (162 atoms): 109 to 910 s each on 16 vCPUs (AMD EPYC, Intel Xeon).", "HSE06 single point, 3 runs (162 atoms): 580 to 706 s each on 16 vCPUs (AMD EPYC)."]}